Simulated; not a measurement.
{"formula": "Dy3CuGeSe7", "space_group": "P6_3", "property": "point defect", "of": {"defect": "N on Se's site", "site": ["Se", "6c", 0.0931, 0.5719, 0.746]}, "method": {"name": "DD-RSH-CAM supercell at one k-point, with the atoms held where r²SCAN left them after a search in PBEsol, and corrected for its size", "program": "VASP 6.6.1, with our DFT code for the band gap and the permittivities, and pydefect 0.10.1 for the correction", "known_error": "Four deep acceptors' levels were 0.4 to 1.2 eV deeper than measured."}, "notes": ["Only the nearest neighbours are listed, so longer bonds may be left out.", "The remaining notes are on the crystal's structure and ground state.", "Dy is calculated as trivalent, with its 4f electrons held in the core, so their moment and levels are left out. Its PAW file is pslibrary's, regenerated with an added f projector that was set by agreement with VASP.", "r²SCAN puts Cu's and Ag's filled d levels too high, so such a compound's gap is typically 0.6 to 1.1 eV too narrow, and can close."], "values": {"host_band_gap_eV": 2.28, "stable_charges": [0, -1], "further_charges_may_be_stable": true, "transition_levels": [{"charges": "0/-1", "above_valence_band_eV": 0.51, "below_conduction_band_eV": 1.77}]}, "structure": {"cell": {"a": 10.234, "c": 6.168}, "sites": [["Dy", "6c", 0.1411, 0.3574, 0], ["Cu", "2a", 0, 0, 0.4271], ["Ge", "2b", "1/3", "2/3", 0.5832], ["Se", "2b", "1/3", "2/3", 0.2031], ["Se", "6c", 0.0931, 0.5719, 0.746], ["Se", "6c", 0.107, 0.262, 0.4485]], "relaxed_in": "r²SCAN", "starting_structure": "a measured one from the Crystallography Open Database"}, "ground_state": {"method": "r²SCAN", "program": "our DFT code", "energy_above_hull_meV_per_atom": 7, "magnetic_order_without_4f_moments": "none"}, "notes_on_the_results": {"notes": ["Charges from +1 to −1 were calculated, in a supercell of 48 atoms whose images lie 10.2 Å apart. There, at one mean-value k-point, away from Γ, VASP relaxed 13 defect structures with PBEsol, and then, with r²SCAN, the best at each charge that the defect held. A relaxation stops, often at its first step in the second functional, once it is predicted to gain under 4 meV more in the first or 8 meV in the second, and that gain is counted. One that runs out of steps may have up to 50 meV left. The size correction (after Kumagai and Oba) uses a static permittivity of 16.3 to 16.6 by axis. Of three sites it is on the one that is lowest at a charge of −1, by 0.07 and 0.18 eV in PBEsol. Its other charges were started only there, and on another site its levels may differ.", "VASP then ran DD-RSH-CAM on two of the defect's structures and on the perfect cell, with the atoms held. Those are the states that were stable in r²SCAN or might become so, and the hybrid hasn't tested any other charge. The valence-band top is the perfect cell's highest level, moved by r²SCAN's step from its k-point to the true top, and the gap of 2.3 eV is DD-RSH-CAM's by our DFT code. The 4f electrons of Dy are held in the core, so any band edge, level or trapping that they would bring is left out. DD-RSH-CAM's share of exact exchange falls from 100% at short range to 12% at long range, which is the inverse of the crystal's electronic permittivity, and is half way between at 0.4 Å. In our tests DD-RSH-CAM gives Cu₂O its measured gap, but makes those of CuCl, CuBr and CuI 0.5 to 0.8 eV too wide.", "As the Fermi level rises through the gap, the defect's charge goes from 0 to −1. (0/−1) lies 0.51 eV above the valence-band top and 1.77 eV below the conduction-band bottom. No positive state was found to be stable in the gap (but no starting structure put a second hole into the first one's distortion).", "Counting from the valence-band top, the study from r²SCAN's energies, in HSE06's gap of 2.0 eV, has (0/−1) at 0.28 eV. That puts (0/−1) 1.76 eV below HSE06's conduction-band bottom. That study's energy at a charge of 0 isn't plain r²SCAN's, whose self-interaction tends to spread a carrier. The trapped hole's energy is taken from its orbital, as calculated in the same structure without that carrier.", "At a charge of −1, it has 1 Ge at 1.87 Å and 3 Dy at 2.20 to 2.80 Å, where Se had 1 Ge at 2.37 Å and 3 Dy at 2.93 to 3.21 Å, and lies 0.4 Å off the site, and one Dy atom has moved 1.3 Å towards the defect's site. At a charge of 0, with one unpaired electron and 78% of the atoms' spin on one Cu, it has 1 Ge at 1.86 Å and 3 Dy at 2.17 to 2.88 Å, where Se had 1 Ge at 2.37 Å and 3 Dy at 2.93 to 3.21 Å, and lies 0.4 Å off the site, and one Dy atom has moved 1.3 Å towards the defect's site."]}, "run_times": {"this_property": ["Our DFT code, r²SCAN DFPT permittivity and Born charges with their ground state (24 atoms, 45 k-points, 288-point k-mesh for the field's response in a reduced basis): 21 min on 16 vCPUs (AMD EPYC).", "Our DFT code, RPA@r²SCAN dielectric matrix at one q-point with its ground state (24 atoms, 2 k-points, 2,334 empty bands, 100 eV screening cutoff): 2.2 min on 16 vCPUs (AMD EPYC).", "Our DFT code, DD-RSH-CAM single point (24 atoms, 45 k-points): 5.0 min on 32 vCPUs (Intel Xeon).", "Our DFT code, DD-RSH-CAM's screened stand-in single point with band energies (24 atoms, 45 k-points, bands at 2 k-points): 6.5 min on 32 vCPUs (AMD EPYC).", "Our DFT code, r²SCAN single point (24 atoms, 36 k-points): 47 s on 4 vCPUs (AMD EPYC).", "Our DFT code, HSE06 single point with band energies (24 atoms, 45 k-points, bands at 2 k-points): 5.0 min on 32 vCPUs (AMD EPYC).", "Our DFT code, r²SCAN single point with band energies (24 atoms, 45 k-points, bands at 4 k-points): 56 s on 4 vCPUs (AMD EPYC).", "Our DFT code, r²SCAN DFPT Γ-point phonons, permittivity and Born charges with their ground state (24 atoms, 45 k-points, 288-point k-mesh for the field's response in a reduced basis): 59 min on 16 vCPUs (AMD EPYC).", "pydefect, finite-size charge corrections, 24 runs: 2 to 4 s each on 4 vCPUs, summing to 62 s.", "Its runs, timed or not, include those on the perfect crystal, and the semilocal search for the defect's structures."]}}